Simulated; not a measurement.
{"formula": "HfMnP", "space_group": "P-62m", "property": "relaxed structure and formation energy", "method": {"name": "r²SCAN", "program": "dft", "known_error": "On magnetic metals in our tests, it missed measured formation enthalpies by 0.08 eV per atom and volumes by 2% on average. Its competing phases and elements may have used any of our builds. Put on one zero, their energies agreed within 0.13 meV per atom in nine of ten, but about one magnetic run in fifty ended in another state."}, "notes": ["A learned potential took the relaxation's first steps, and DFT finished it. No distortion of lower symmetry was looked for, except any that an order of spins or orbitals brings, so the crystal may be unstable against one.", "The values with spin–orbit coupling rest on a further run, with no atom moved and the spins started along c. All the others leave it out.", "The hull is built from a list of measured and predicted phases of these elements, in the same method. Most of those were relaxed by a learned potential and then loosely by DFT, which in a few left the potential's cell as it was.", "In our tests the cohesive energies of 22 transition metals missed by 0.4 eV per atom on average, and a compound carries its elements' errors in proportion.", "The states at the Fermi level are averaged over about 0.1 eV.", "A label such as P1 counts that element's sites, in the structure's order.", "A non-collinear magnetic order, of which none was calculated, may be lower.", "r²SCAN can give a metal moments that are too large, or that the real one lacks, and can choose the wrong order."], "caution": "Some of these results are doubtful; see the notes after them.", "structure": {"cell": {"a": 6.512, "c": 3.542}, "sites": [["Hf", "3f", 0.4084, 0, 0], ["Mn", "3g", 0.7543, 0, 0.5], ["P", "1a", 0, 0, 0], ["P", "2d", "1/3", "2/3", 0.5]], "relaxed_in": "r²SCAN", "before_relaxation": {"source": "a calculated one from the Open Quantum Materials Database", "space_group": "P-62m", "cell": {"a": 6.426, "c": 3.496}, "sites": [["Hf", "3f", 0.4098, 0, 0], ["Mn", "3g", 0.7571, 0, 0.5], ["P", "1a", 0, 0, 0], ["P", "2d", "1/3", "2/3", 0.5]]}}, "values": {"formation_energy_eV_per_atom": -1.005, "energy_above_hull_meV_per_atom": 39, "cohesive_energy_eV_per_atom": 5.33, "band_gap_eV": 0.0, "states_at_fermi_level_per_eV_per_atom": 0.43, "unenhanced_sommerfeld_coefficient_mJ_per_K2_per_mol_of_atoms": 1.0, "density_g_per_cm3": 10.13, "volume_Å3_per_atom": 14.45, "magnetic_order": "antiferromagnetic", "kind_of_order_is_decided_in_this_method": false, "net_moment_μB_per_formula_unit": 0.0, "formation_energy_with_spin_orbit_eV_per_atom": -1.005, "band_gap_with_spin_orbit_eV": 0.0, "states_at_fermi_level_with_spin_orbit_per_eV_per_atom": 0.43, "dimensions_of_bonding": 3, "is_polar": false, "nearest_neighbours_Å": {"Mn–P": 2.39, "Hf–P": 2.65}, "neighbours": {"Hf": "5 P (4 at 2.65 and 1 at 2.66 Å), 6 Mn (2 at 2.87 and 4 at 2.92 Å) and 4 Hf at 3.42 Å", "Mn": "4 P (2 at 2.39 and 2 at 2.51 Å), 2 Mn at 2.77 Å and 6 Hf (2 at 2.87 and 4 at 2.92 Å) [MnP₄ tetrahedron, angles 96 to 116°]", "P1": "6 Mn at 2.39 Å and 3 Hf at 2.66 Å [PMn₆Hf₃ tricapped trigonal prism]", "P2": "3 Mn at 2.51 Å and 6 Hf at 2.65 Å"}, "lowest_mixture_of_other_formulas": [{"formula": "HfP", "space_group": "P6_3/mmc", "share_of_atoms": 0.667, "formation_energy_eV_per_atom": -1.437, "structure_is_from": "the Materials Project"}, {"formula": "Mn", "share_of_atoms": 0.333}], "energy_above_that_mixture_meV_per_atom": -47}, "measured": ["Measured on HfMnP (orthorhombic TiNiSi-type, Pnma): saturation moment per atom 0.6667 μB (2 K, magnetometry)."], "notes_on_the_results": {"notes": ["Through its 5 P, Hf shares edges with 6 Hf and 6 Mn, and corners with 10 Hf (Hf–P–Hf 120 to 136°) and 6 Mn. Through its 4 P, Mn shares edges with 6 Hf and 2 Mn, and corners with 6 Hf and 10 Mn (Mn–P–Mn 96 to 141°).", "The formation energy is relative to hcp Hf, antiferromagnetic δ-Mn (lower in r²SCAN than its usual form) and black P (measured enthalpies usually start from red P or else from white P, which lies higher).", "The crystal lies 39 meV per atom above another structure of this formula, one from the Materials Project in space group Pnma. That structure has a formation energy of −1.044 eV per atom and 14.3 Å³ per atom, and is listed with 12 atoms in its primitive cell. On its own mesh of k-points, that structure's gap is zero in r²SCAN (a full calculation may find another magnetic order, and a gap that differs by about 1 eV).", "The relaxed crystal is itself among the listed phases, one built by analogy with a form of TiMnP.", "The magnetic order is undecided, since the lowest states are too close to rank with confidence.", "In its magnetic order, a distortion shifts atoms by up to 0.01 Å, which is averaged out in the structure that is given."]}, "run_times": {"relaxation_and_ground_state": ["The learned potential PET-OMat, first guess at the structure, which DFT may not use (9 atoms): 8 s on 4 vCPUs (AMD EPYC).", "r²SCAN single point, 6 runs (9 atoms): from 12 s (112 k-points, spin-polarised) to 71 s (896 k-points, spin-polarised) on 4 vCPUs, summing to 3.9 min.", "r²SCAN single point, 11 runs (spin-polarised): from 16 s to 74 s (both of those: 18 atoms, 6×6×6 k-mesh, light settings) on 16 vCPUs, summing to 5.2 min.", "r²SCAN relaxation, 3 runs (spin-polarised): from 18 s (9 atoms, 396 k-points, 7 steps) to 39 s (18 atoms, 150 k-points, 7 steps) on 16 vCPUs (AMD EPYC), summing to 88 s.", "r²SCAN single point with band energies (18 atoms, 448 k-points, bands at 167 k-points, spin-polarised): 66 s on 16 vCPUs (AMD EPYC).", "r²SCAN single point with density of states (18 atoms, 72 k-points, 576-point k-mesh for the density of states, spin-polarised): 30 s on 16 vCPUs (AMD EPYC).", "r²SCAN+SOC single point with density of states (18 atoms, 72 k-points, 576-point k-mesh for the density of states): 89 s on 16 vCPUs (AMD EPYC).", "Together these used 2.9 vCPU-hours."]}}